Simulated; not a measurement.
{"formula": "MoNi9Ge2", "space_group": "P4/mmm", "property": "plasma frequency and Fermi velocity", "method": {"name": "r²SCAN", "program": "The DFT code and BoltzTraP2 26.3.1", "known_error": "In our tests on 28 metals, its plasma frequencies missed the measured ones by 13% in the median and were mostly too high, most of all in the magnets Fe and FeSn, at 1.7 and 2.6 times the measured."}, "notes": ["BoltzTraP2 interpolated the bands from 945 irreducible k-points. The sums over the Fermi surface are at 300 K, without spin–orbit coupling. The plasma frequency is Drude's, unscreened. All electrons are taken to have one mean free path λ, which isn't calculated. Correlations that make electrons heavier are left out."], "values": {"plasma_frequency_eV": 2.52, "rms_fermi_velocity_1e5_m_per_s": 1.86, "resistivity_times_mean_free_path_1e-16_ohm_m2": 15.9, "lowest_plasma_frequency_eV": 1.71, "highest_plasma_frequency_eV": 2.84, "resistivity_times_mean_free_path_along_best_axis_1e-16_ohm_m2": 12.8, "resistivity_times_mean_free_path_along_worst_axis_1e-16_ohm_m2": 30.8}, "structure": {"cell": {"a": 3.554, "c": 10.677}, "sites": [["Mo", "1a", 0, 0, 0], ["Ni", "1c", 0.5, 0.5, 0], ["Ni", "2e", 0, 0.5, 0.5], ["Ni", "2h", 0.5, 0.5, 0.3336], ["Ni", "4i", 0, 0.5, 0.1676], ["Ge", "2g", 0, 0, 0.3386]], "relaxed_in": "r²SCAN", "starting_structure": "a calculated one from the Alexandria database"}, "ground_state": {"method": "r²SCAN", "program": "dft", "energy_above_hull_meV_per_atom": 40, "magnetic_order": "none"}, "notes_on_the_results": {"notes": ["The plasma frequency is 2.84 eV in the ab plane and 1.71 along c, with a root mean square of 2.52. On their own k-mesh, these sums have 0.78 states per eV and atom at the Fermi level.", "The resistivity times λ is 12.8 × 10⁻¹⁶ Ω m² in the ab plane and 30.8 along c, with a harmonic mean of 15.9."]}, "run_times": {"this_property": ["r²SCAN single point with band energies (12 atoms, 324 k-points, bands at 60 k-points): 23 s on 4 vCPUs (Intel Xeon).", "r²SCAN single point with band energies, 7 runs (12 atoms, 324 k-points): from 12 s (bands at 162 k-points) to 30 s (bands at 473 k-points) on 16 vCPUs (Intel Xeon), summing to 2.2 min.", "BoltzTraP2, band interpolation and Boltzmann transport, 4 runs (12 atoms, 12 bands): from 3 s (60 irreducible k-points) to 8 s (945 irreducible k-points) on 4 vCPUs (AMD EPYC), summing to 18 s.", "Together these used 38 vCPU-minutes."]}}